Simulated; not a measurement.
{"formula": "SrCa3Hf4O12", "space_group": "Pm", "property": "point defect", "of": {"defect": "Hf vacancy", "site": ["Hf", "2c", 0.4884, 0.2531, 0.9591]}, "method": {"name": "r²SCAN supercell at one k-point, searched from several starting structures in PBEsol, corrected for its size, and set against HSE06's band edges", "program": "VASP 6.6.1, with our DFT code for the band edges and the permittivity, and pydefect 0.10.1 for the correction"}, "notes": ["The band edges are HSE06's, by our DFT code, 6.1 eV apart. Aligned by the mean electrostatic potential, HSE06's valence-band top lies 0.73 eV below r²SCAN's, and its conduction-band bottom 0.32 eV above r²SCAN's, whose gap is 5.02 eV with the supercell's settings. These values leave out spin–orbit coupling, which narrows the ground state's gap by 0.08 eV. Unless it is said below, a deep level stays put while those edges move, so its depth changes by that edge's shift.", "Each charge's spin was chosen at a k-point that splits degenerate levels, and in PBEsol unless another came close there, so a higher one may be the true one. Only the nearest neighbours are listed, so longer bonds may be left out.", "The remaining notes are on the crystal's structure and ground state.", "The gap in r²SCAN is typically 20 to 30% too narrow, by our tests."], "caution": "Some of these results are doubtful; see the notes after them.", "values": {"stable_charges": null, "transition_levels": null, "formation_energy_with_fermi_level_at_valence_band_top_eV": null, "formation_energy_with_fermi_level_in_mid_gap_eV": null}, "structure": {"cell": {"a": 5.61, "b": 8.022, "c": 5.752, "beta": 89.91}, "sites": [["Sr", "1a", -0.0015, 0, -0.0039], ["Ca", "1a", 0.4754, 0, 0.5063], ["Ca", "1b", 0.4986, 0.5, 0.415], ["Ca", "1b", 0.9782, 0.5, 0.9064], ["Hf", "2c", 0.4884, 0.2531, 0.9591], ["Hf", "2c", 0.9896, 0.2522, 0.4565], ["O", "1a", 0.5664, 0, 0.9201], ["O", "1a", 0.8894, 0, 0.4405], ["O", "1b", 0.0891, 0.5, 0.4894], ["O", "1b", 0.3858, 0.5, 1.0015], ["O", "2c", 0.1965, 0.2093, 0.7491], ["O", "2c", 0.2914, 0.1982, 0.2582], ["O", "2c", 0.6947, 0.3063, 0.6648], ["O", "2c", 0.7904, 0.3024, 0.1591]], "relaxed_in": "r²SCAN", "starting_structure": "a calculated one from the Materials Project"}, "ground_state": {"method": "r²SCAN", "program": "our DFT code", "energy_above_hull_meV_per_atom": 8, "magnetic_order": "none"}, "notes_on_the_results": {"notes": ["Charges from +4 to −4 were calculated, in a supercell of 80 atoms whose images lie 11.2 Å apart. There, at one mean-value k-point, away from Γ, VASP relaxed 90 defect structures with PBEsol, and then, with r²SCAN, the best at each charge that the defect held. A relaxation stops, often at its first step in the second functional, once it is predicted to gain under 4 meV more in the first or 8 meV in the second, and that gain is counted. One that runs out of steps may have up to 50 meV left. The size correction (after Kumagai and Oba) uses a static permittivity of 24 to 37 by axis. Of two sites it is on the one that is lowest at a charge of −4, by 0.08 eV in PBEsol. Its other charges were started only there, and on another site its levels may differ.", "The defect's levels aren't settled, since at a charge of 0 a run didn't finish or didn't settle.", "The study goes on without counting those runs of the defect, so none of the numbers below is settled. As the Fermi level rises through the gap, the defect's charge goes from +4 to +3, then 0, then −3, then −4. (+4/+3) lies 1.04 eV above the valence-band top and 5.03 eV below the conduction-band bottom. (+3/0) lies 1.44 eV above the valence-band top and 4.63 eV below the conduction-band bottom. It takes more than one electron at once (negative U), and there the charge +2 lies 0.46 eV higher and +1 lies 0.18 eV higher. (0/−3) lies 1.85 eV above the valence-band top and 4.22 eV below the conduction-band bottom. It takes more than one electron at once (negative U), and there the charge −1 lies 0.45 eV higher and −2 lies 0.63 eV higher. (−3/−4) lies 1.88 eV above the valence-band top and 4.19 eV below the conduction-band bottom: its hole traps itself on a single O (one with 2 Ca, 1 Hf and 1 Sr neighbours). That comes from the closed shell's own orbital, counted from the band edge, which avoids the self-interaction that spreads such a carrier. This level moves with that edge, so HSE06's shift is no part of its depth.", "At a charge of −4, its 6 nearest O (at first 2.07 to 2.09 Å away) move about 0.2 Å outwards. At a charge of 0, one O atom nearby moves 1.8 Å, and then has 2 O at 1.45 to 1.48 Å. At a charge of +3, with one unpaired electron and 76% of the atoms' spin on two O, one O atom nearby moves 1.8 Å, and then has 2 O at 1.45 Å, while one other O atom moves 1.6 Å, and 5 atoms have between them formed 3 O–O bonds of 1.39 to 1.46 Å. At a charge of +4, with two unpaired electrons and 57% of the atoms' spin on two O, one O atom nearby moves 1.8 Å, and then has 2 O at 1.39 to 1.42 Å, while one other O atom moves 1.6 Å, and 5 atoms have between them formed 3 O–O bonds of 1.32 to 1.42 Å. At a charge of −3 the defect has the trapped hole. 75% of its orbital is on one O. The O's bond to Hf, of 1.94 Å, lengthens by 0.17 Å, its bond to Sr, of 2.35 Å, lengthens by 0.05 Å, and its 2 bonds to Ca, of 2.35 to 2.48 Å, lengthen by 0.15 Å.", "Formation energy, not settled: 2.29 eV with the Fermi level in mid-gap (1.64 eV at the valence-band top and −9.85 eV at the conduction-band bottom), under the conditions of growth that favour the defect most, with a chemical potential, counted from the element at 0 K, of −9.63 eV for Hf, in equilibrium with O₂ gas at 1000 K and 1 bar, solid CaHfO₃ from the Materials Project and solid CaO from the Materials Project. Under the conditions that favour it least, it costs 9.61 eV more. Where the energy is below zero, the defect would form until it had moved the Fermi level. These energies put the crystal 8 meV per atom above its competing phases of other formulas, which is within the functional's error, so it is taken as level with them, which narrows the chemical potentials' range or fixes them.", "At a charge of 0 the defect can capture an electron from the conduction-band bottom, which frees 3.77 eV. Its luminescence isn't settled, since its levels aren't, so these numbers are only for information. The atoms then rearrange, by 12.6 amu^½ Å in mass-weighted distance, and give 3.06 eV to phonons, so the emission peaks at 0.71 eV. Of that relaxation, 0.36 eV is the correction for the cell's size, mostly for the ions' polarisation beyond it. The motion and its forces are only those within the cell. An atom moves by 1.5 Å or more, so that distance is too long if a like site lies nearer. By the forces that set off that motion, the phonons' mean energy is 47 meV, and so the Huang–Rhys factor is 65. That makes the band 0.89 eV wide at half its height in the cold, and 1.05 eV at 300 K. The two states' parabolas cross 0.04 eV up, which is the classical barrier to capture without light. Any error in HSE06's gap passes into these energies. This capture is at the level (0/−1), 2.30 eV above the valence-band top and 3.77 eV below the conduction-band bottom. That isn't among the levels above, since the state at a charge of −1 misses being stable by 0.45 eV where it comes nearest. In that state, with one unpaired electron and 75% of the atoms' spin on two O, one O atom nearby moves 1.3 Å, and then has 1 O at 1.40 Å.", "At a charge of 0 at least one starting structure didn't settle, or rearranged the whole cell, and is left out. At a charge of −2 or above, the vacancy's holes can bond the anions around it in many ways. So further starting structures brought those anions together, or moved one towards the empty site. The most promising new structures, if any, were also relaxed in r²SCAN, and count where it finds them clearly lower. A still lower one isn't ruled out."], "on_the_method": {"known_error": "This sort of defect wasn't checked systematically, but donors' levels deeper than 0.1 eV were 0.4 eV from measured ones on average, and anion vacancies' 0.6 eV; formation energies were 0.5 eV off for Schottky and Frenkel pairs, nearly all in halides, and a like calculation of neutral oxygen vacancies was 0.8 eV off."}}, "run_times": {"this_property": ["Our DFT code, r²SCAN single point (20 atoms, 36 k-points): 23 s on 4 vCPUs (Intel Xeon).", "Our DFT code, HSE06 single point with band energies (20 atoms, 24 k-points, bands at 1 k-point): 90 s on 16 vCPUs (Intel Xeon).", "Our DFT code, r²SCAN single point with band energies (20 atoms, 84 k-points, bands at 4 k-points): 39 s on 4 vCPUs (Intel Xeon).", "Our DFT code, r²SCAN DFPT Γ-point phonons, permittivity and Born charges with their ground state (20 atoms, 36 k-points, further k-points of its own for the field's response): 93 s on 16 vCPUs (AMD EPYC).", "pydefect, finite-size charge corrections, 91 runs: 1 to 4 s each on 4 vCPUs, summing to 3.6 min.", "Its runs, timed or not, include those on the perfect crystal, and any on an element, but not those behind its hull of competing phases."]}}